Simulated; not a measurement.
{"step": "cyclo[C(CHC)CHCHCHCHCH]* → cyclo[C(CHC)CHCCHCHCH]* + H*", "face": "Ru(0001)", "about": "Part of a network of reactions for the thermal atomic layer deposition of Ru on itself. The slab was cut from the crystal at rev-vdW-DF2's lattice (a = 2.711, c = 4.276 Å), and is 6.4 Å thick, with its lowest 50% of atoms held. In rev-vdW-DF2's tests of this slab with Cl, CO and an adatom, a finer k-mesh than the energies' moved an energy of adsorption by up to 0.01 eV (0.5%), a wider cell (where the site was the same) by 0.01 eV (0.6%), and more held layers by 0.07 eV (3.3%), where the percentages are of those energies' mean size.", "method": "Plane-wave PAW DFT in our DFT code. rev-vdW-DF2 made the structures and vibrations, from starts that learned potentials proposed, and r²SCAN+rVV10, optB88-vdW and RPBE are single points on those structures. optB88-vdW is close kin to rev-vdW-DF2, so their agreement shows little, and RPBE has no dispersion, so it binds large fragments too weakly. A star marks what is adsorbed. Each fragment is alone in its cell on a clean face, where a film that grows is crowded and rough. Energies are electronic, with no zero-point energy unless they say so. The slab is Ru64, with its lowest 32 atoms held, in a cell of 1.02 nm² by 25 Å, with a dipole correction. Its k-mesh is 2×2 shifted for structures and 3×3 shifted for energies, which are extrapolated from a Gaussian smearing of 0.2 eV. Each energy had a search for lower electronic states. rev-vdW-DF2's also tested for a magnet, and the other methods have spin only where it found one. Wavenumbers are with the slab held still, so by the reduced mass the stretch of a bond to one of its atoms is too low, by up to about half where that atom is much the lighter. Reactants and products are each at their lowest found, and apart, from runs that aren't among those timed here. Atoms count as bonded within 1.22 times the sum of their covalent radii plus 0.1 Å, and hollows of different stacking aren't told apart.", "search": "The learned potential PET-MAD began 18 scans and 40 guesses with the bonds half made, and refined the lowest, which it also tried at 24 other places. Another learned potential climbed from 32 copies of the lowest tops. DFT tried 2 of the lowest paths, and a lower one may exist. Moves between sites and conformers are taken to be faster than the step. One calculator jumped between all these structures, which is the likely cause of any warning on its trajectory's energy.", "known_errors": ["Against 15 barriers of small molecules on Ru, Rh, Ir and NiAl, derived from measurements (three are those of functionals that match molecular beams, one of them RPBE), the mean absolute error was 0.41 eV (46% of the mean size) in rev-vdW-DF2, 0.50 (55%) in r²SCAN+rVV10, 0.35 (39%) in optB88-vdW and 0.16 (18%) in RPBE. On average rev-vdW-DF2 put the 7 from the gas 0.56 eV (77%) too low, the 5 splittings on the surface 0.29 eV (31%) too low and the 3 recombinations 0.28 eV (22%) too high. In rev-vdW-DF2, 29 differences between them of over 0.2 eV (0.87 on average) were 58% off, and 86% had the right sign. So rev-vdW-DF2 missed our pass mark (0.2 eV and 25%, with differences under 50% off and 85% right in sign). RPBE met it. Trends between faces are barely tested. No measured case had a halogen, a precursor or a large ligand, or was on Mo or a silicide.", "A random 162 steps were searched again on PET-MAD alone, about three times as hard and from another seed. In rev-vdW-DF2 its top was over 0.1 eV lower (about 14% of a typical barrier) in 24, and that much higher in 11. Only 10 of the lower ones were converged saddles that lead to the products, and those were at most 0.5 eV lower.", "As a test of the program alone, VASP made r²SCAN+rVV10 single points on the same structures for 1099 steps of smaller fragments without spin. Its barriers differed from our DFT code's by a mean 0.004 eV (0.6% of their mean size), and by at most 0.03."], "outcome": "The top is a saddle that was converged on DFT's forces, with a negative curvature along its mode. DFT relaxations from its two sides gave the structures before and after it. Those could stop at 0.05 eV/Å, so either may be a shelf and no true minimum.", "top_above_the_reactants_eV": {"rev-vdW-DF2": 0.85, "r²SCAN+rVV10": 0.88, "optB88-vdW": 0.93, "RPBE": 0.92, "range": "0.08 eV, 9% of their mean size (0.08 eV without RPBE)"}, "reaction_energy_eV": {"rev-vdW-DF2": 0.3, "r²SCAN+rVV10": 0.29, "optB88-vdW": 0.38, "RPBE": 0.37, "range": "0.09 eV, 27% of their mean size (0.09 eV without RPBE)", "signs": "agree"}, "rates": {"about": "By transition-state theory, at kT/h over the highest in free energy of the top and the two sides, with no tunnelling, diffusion or count of equivalent paths. Where two fragments meet, a constant is per site, and is to be multiplied by both coverages. The adsorbate's atoms vibrate harmonically on a rigid slab, with imaginary modes and those under 50 cm⁻¹ raised to that, which understates the entropy of what is loosely bound.", "°C": [200, 300, 400], "forward": {"rev-vdW-DF2_zero_point_change_to_the_top_eV": -0.19, "rev-vdW-DF2_prefactor_over_the_top_at_300_°C_per_s": "6.1e+12", "log10_rate_constant_per_s": {"rev-vdW-DF2": [5.7, 7.0, 7.9], "r²SCAN+rVV10": [5.4, 6.7, 7.7], "optB88-vdW": [4.8, 6.2, 7.3], "RPBE": [4.9, 6.3, 7.4], "range": [0.9, 0.8, 0.6], "range_without_RPBE": [0.9, 0.8, 0.6]}}, "backward": {"rev-vdW-DF2_zero_point_change_to_the_top_eV": -0.02, "rev-vdW-DF2_prefactor_over_the_top_at_300_°C_per_s": "1.2e+13", "log10_rate_constant_per_s": {"rev-vdW-DF2": [7.4, 8.5, 9.2], "r²SCAN+rVV10": [7.0, 8.1, 8.9], "optB88-vdW": [7.4, 8.4, 9.2], "RPBE": [7.4, 8.5, 9.2], "range": [0.4, 0.4, 0.3], "range_without_RPBE": [0.4, 0.4, 0.3]}}}, "in_rev-vdW-DF2": {"apart": {"cyclo[C(CHC)CHCHCHCHCH]*": "C to 3 Ru; C to 1 Ru (×7)", "cyclo[C(CHC)CHCCHCHCH]*": "C to 3 Ru (×2); C to 1 Ru (×5)", "H*": "H to 3 Ru"}, "along_the_path": {"before": {"eV_against_the_top_on_the_structures_mesh": -0.85, "parting_C11–H12_Å": 1.1, "bonded": "C to 3 Ru; C to 1 Ru (×7)"}, "top": {"eV_against_the_top_on_the_structures_mesh": 0.0, "parting_C11–H12_Å": 1.67, "bonded": "C to 3 Ru (×2); C to 1 Ru (×5); H to 1 Ru"}, "after": {"eV_against_the_top_on_the_structures_mesh": -0.55, "parting_C11–H12_Å": 3.05, "bonded": "C to 3 Ru (×2); C to 1 Ru (×5); H to 3 Ru"}}, "at_the_top": {"bonds_to_the_slab_Å": {"C1–Ru(s)": [2.0, 2.04, 2.09], "C2–Ru(s)": [2.19], "C4–Ru(s)": [2.42], "C5–Ru(s)": [2.24], "C9–Ru(s)": [2.15], "C11–Ru(s)": [2.11, 2.24, 2.53], "H12–Ru(s)": [1.68], "C13–Ru(s)": [2.12]}, "own_bonds_Å": {"C1–C2": 1.44, "C2–C4": 1.48, "C4–C5": 1.47, "C5–C7": 1.43, "C7–C9": 1.44, "C9–C11": 1.47, "C4–C13": 1.45, "C11–C13": 1.47}, "bader_charge_e": -1.05, "bader_charges_e": {"C1": -0.5, "C2": -0.1, "C4": -0.05, "C5": -0.11, "C7": -0.08, "C9": -0.11, "C11": -0.22, "C13": -0.11}, "work_function_eV": {"clean": 5.3, "with_it": 4.38}, "d_band_centre_of_the_bonded_atoms_when_clean_eV": -1.46, "largest_move_of_a_slab_atom_Å": 0.2, "wavenumbers_cm-1": "867i 146 160 205 238 345 376 413 418 452 463 493 512 529 576 607 641 727 739 751 767 808 854 909 927 981 1092 1107 1133 1170 1216 1270 1294 1320 1369 1404 1763 3018 3022 3050 3057 3066", "structure_Å": "C1 0.00 0.00 1.30; C2 0.22 1.17 2.11; H3 -0.56 1.54 2.78; C4 1.51 1.90 2.11; C5 1.45 3.36 2.23; H6 0.54 3.79 2.67; C7 2.66 4.12 2.30; H8 2.62 5.14 2.68; C9 3.94 3.51 2.10; H10 4.83 3.96 2.55; C11 3.96 2.10 1.70; H12 5.46 1.39 1.86; C13 2.81 1.26 2.07; H14 2.93 0.22 2.39; Ru(s) -1.48 -0.77 0.13; Ru(s) -0.11 1.64 0.00; Ru(s) 1.33 -0.82 0.04; Ru(s) 2.62 1.57 -0.01; Ru(s) 1.26 3.97 0.08; Ru(s) 3.98 3.97 0.00; Ru(s) 5.33 1.55 0.19"}}, "run_times": ["a search for a fragment's poses with the learned potential PET-MAD (78 atoms): 481 s on 16 vCPUs (AMD EPYC).", "a search for a step's saddles with the learned potential PET-MAD (78 atoms): 632 s on 16 vCPUs (AMD EPYC).", "rev-vdW-DF2 search for a saddle and its ends in our DFT code, with the learned potential PET-MAD choosing the steps (78 atoms): 701 s on 16 vCPUs (AMD EPYC).", "rev-vdW-DF2 relaxation of a slab in our DFT code (64 atoms): 29 s on 16 vCPUs (AMD EPYC).", "rev-vdW-DF2 single point on a slab in our DFT code, with a search for lower electronic states, 3 runs (64 to 78 atoms): 18 to 432 s each on 16 vCPUs (AMD EPYC).", "r²SCAN+rVV10 single point on a slab in our DFT code, with a search for lower electronic states, 2 runs (64 to 78 atoms): 115 to 225 s each on 16 vCPUs (AMD EPYC).", "optB88-vdW single point on a slab in our DFT code, with a search for lower electronic states, 2 runs (64 to 78 atoms): 35 to 62 s each on 16 vCPUs (AMD EPYC).", "RPBE single point on a slab in our DFT code, with a search for lower electronic states, 2 runs (64 to 78 atoms): 31 to 66 s each on 16 vCPUs (AMD EPYC).", "searches for saddles and their ends with a learned potential, and not DFT (78 atoms): 18 s on one shared H100.", "rev-vdW-DF2 force constants of an adsorbate by finite differences in our DFT code, 3 runs (78 atoms): 416 to 604 s each on 16 vCPUs (AMD EPYC)."]}